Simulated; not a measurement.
{"formula": "AlP", "crystal": "AlP", "space_group": "F-43m", "property": "how much a point defect lowers the lattice thermal conductivity", "of": {"defect": "Mg on Al's site", "site": "4a (0, 0, 0)", "charge": -1, "unpaired_electrons": 0, "guest's_distance_from_that_site_in_r²SCAN_Å": 0.0, "masses_amu": {"Mg": 24.3, "Al": 27.0}, "1e20_per_cm3_as_percent_of_the_atoms": 0.2}, "series": ["Defects on Al's site in AlP, at a charge of −1, as scatterers of heat", "Mg on Al's site in AlP, at each charge, as a scatterer of heat", "Mg on Al's site in different crystals, at a charge of −1, as a scatterer of heat"], "method": {"programs": "VASP 6.6.1 for the forces, phono3py 4.13 for three-phonon scattering and the Boltzmann equation, FourPhonon 1.3 for four-phonon scattering, and our own scripts for the sum over the three lowest branches, isotope scattering (by Tamura's formula), relaxations, force constants and T-matrix", "steps": ["The defect's spin and starting structure were taken from a separate search of ours in VASP, among several structures. By that search's energies in r²SCAN, set against HSE06's band edges, this is its stable charge for Fermi levels from 0.49 to 2.28 eV above the valence-band top, in a gap of 2.28 eV.", "It was relaxed in r²SCAN in supercells of 64 and 216 sites, and from r²SCAN's structure in HSE06 and in PBEsol in 64, each at that method's own lattice constants, in a uniform background charge. Since one k-point can distort a defect in the small supercell, r²SCAN relaxed it there with 4 symmetric ones, and the force that one alone then leaves was taken out of the other two methods' relaxations. Its distances and stretching constants are given for the large supercell in r²SCAN, and for the small one in the other two.", "In each of those, force constants were calculated for the guest and its first neighbours, and for any far-moved or spin-bearing atoms and their neighbours, by moves of ±0.02 Å, with symmetry used for equivalent atoms. In r²SCAN's small supercell that was done for the nearest 17 atoms, out to about the second neighbours, and every method takes the outer ones' part from there. HSE06 and PBEsol take the change from the small supercell to the large one from r²SCAN. Further out, to about 11 Å, the change in the force constants comes from the defect's strain and the pure crystal's third-order constants.", "Each phonon's rate of scattering is the T-matrix's, which holds to all orders for one defect in an endless crystal (after Mingo and others, 2010). It's averaged over the defect's orientations, multiplied by the concentration, and added to the phonon's other rates. A rate that is given for a frequency is a weighted mean over the phonons within about 12% of it, each scaled to it as the fourth power (or within about 20% and as the square, for the pure crystal's). So near a sharp resonance it can be far from the rate at that very frequency. Mass and bonds interfere, so their separate parts don't add up to the whole. A resonance here is a frequency at which one scattering channel's phase shift rises through an odd multiple of π/2, where that channel scatters as strongly as it can. It may be sharp or very broad, and is counted only if the shift goes on by at least 0.1π before it falls back. The shifts are found with the crystal's spectrum smoothed over about 0.2% of its highest frequency, so a resonance that needs a sharper feature of that spectrum, such as a flat band's edge, isn't counted. In 200 tests on coarser grids of frequencies and wavevectors, 96% gave the same result within 3%. In the others the lowest resonance moved by up to 60%, or was found on only one grid.", "The pure crystal was relaxed in each method, at 0 K and with no thermal expansion. HSE06's was relaxed in r²SCAN with the hybrid's change in the forces and stress added, as found in a supercell of 64 atoms.", "Its harmonic force constants come from moving each atom by ±0.02 Å, in r²SCAN in a supercell of 216 atoms. HSE06's and PBEsol's are those, plus the method's own difference from r²SCAN in 64 atoms. Each supercell has one k-point, away from Γ, and a cutoff of 420 eV. The dipoles' long-range part has VASP's Born charges in PBEsol, and the electronic permittivity in r²SCAN from our DFT code. It's multiplied by 1.00 in HSE06 and 0.90 in PBEsol, as fitted to their distant force constants.", "Its third- and fourth-order constants were fitted to the forces in small, randomly shaken supercells, in r²SCAN and in PBEsol. HSE06 has no fit of its own. It takes r²SCAN's, with the third order multiplied by 1.00, the ratio of the two methods' cubic forces in one shaken supercell.", "The conductivity is the lattice's alone, with three-phonon, four-phonon and natural isotope scattering, and is a mean over directions unless one is named. Relaxation times were summed over a mesh of 29,791 wavevectors, except in the three lowest branches, which our own script summed over 6,000 distinct ones that crowd towards Γ. There the three- and four-phonon rates are interpolated, with the three-phonon ones near Γ calculated on meshes two and four times as fine. For longer waves than were calculated, both are taken to fall as the square of the frequency. What the full solution of the Boltzmann equation adds to the relaxation times' result was taken from a mesh of 9,261 wavevectors, and the tunnelling between branches was added."], "known_error": "This method missed our pass mark against measurements at 300 K. For 11 impurities that give few free carriers, r²SCAN's added thermal resistivity is typically off by a factor of 1.6, either way, where the mark was 1.5. The worst three are off by 2.5 to 3, and the conductivity itself typically by 22%. Of 21 pairs of their samples that differ clearly, 15 are in the right order. A twelfth impurity gave no result. It's much worse for dopants that give free carriers. For five in Si, 3C-SiC and GaN, the measured added resistivity is typically four times r²SCAN's, and can be far more, probably because the carriers' own scattering is left out. So these values aren't those of a crystal with that many free carriers. The change in the force constants is cut off beyond the nearest atoms, in every method alike. Against r²SCAN's own forces for a frozen sound wave, on ten dopants, that put the bonds' part of the scattering off by about 10% in the middle of the acoustic band, and by a typical factor of 1.5 (2.7 at worst) at the lowest frequencies tested, either way. Against published calculations of 12 defects, r²SCAN's added resistivity is within 40% for nine. For three shallow dopants it's about two to four times smaller than theirs, which we haven't explained."}, "results": {"r²SCAN": {"mean_conductivity_at_300_K_without_free_carriers_W_per_m_K": {"pure": 107, "1e17 per cm³": 107, "1e18 per cm³": 107, "1e19 per cm³": 102, "1e20 per cm³": 77.1, "1e21 per cm³": 38.4}, "defects_per_cm3_that_lower_it_by": {"a tenth": 2.2e+19, "half": 3.8e+20}, "with_1e20_defects_per_cm3": {"fall_at_300_K_percent": 28, "added_thermal_resistivity_at_300_K_m_K_per_kW": 3.7, "conductivity_at_300_K_with_part_of_the_scattering_W_per_m_K": {"the change of mass alone": 107, "the change of the bonds alone": 75.6}, "other_conductivities_W_per_m_K": {"at 200 K": {"pure": 195, "with_defects": 121}, "at 400 K": {"pure": 73.8, "with_defects": 57.4}, "at 600 K": {"pure": 44.3, "with_defects": 37.6}, "with boundaries that limit free paths to 20 nm, at 300 K": {"pure": 14.5, "with_defects": 12.2}, "with boundaries that limit free paths to 100 nm, at 300 K": {"pure": 37.5, "with_defects": 27.5}, "with boundaries that limit free paths to 1000 nm, at 300 K": {"pure": 76.3, "with_defects": 52.1}}, "below_which_half_of_the_heat_is_carried_by_relaxation_times_at_300_K": {"frequency_THz": {"pure": 3.4}, "free_path_nm": {"pure": 190}}, "mean_scattering_rates_of_phonons_at_300_K_per_ns": {"1 THz": {"by_the_defects": 0.043, "by_their_mass_alone": 0.00033, "by_their_bonds_alone": 0.043, "in_the_pure_crystal": 2.7}, "1.5 THz": {"by_the_defects": 0.23, "by_their_mass_alone": 0.0018, "by_their_bonds_alone": 0.24, "in_the_pure_crystal": 5.5}, "2 THz": {"by_the_defects": 0.89, "by_their_mass_alone": 0.0067, "by_their_bonds_alone": 0.95, "in_the_pure_crystal": 6.9}, "3 THz": {"by_the_defects": 16, "by_their_mass_alone": 0.055, "by_their_bonds_alone": 20, "in_the_pure_crystal": 25}, "4 THz": {"by_the_defects": 71, "by_their_mass_alone": 0.32, "by_their_bonds_alone": 78, "in_the_pure_crystal": 40}, "6 THz": {"by_the_defects": 38, "by_their_mass_alone": 0.7, "by_their_bonds_alone": 42, "in_the_pure_crystal": 56}}}, "lowest_resonance": "none up to 7.2 THz, below which over 90% of the pure crystal's heat is carried", "the_guest's_neighbours": [{"to": "4 P", "distance_Å": 2.48, "stretching_constant_eV_per_Å2": 5.0}], "Al's_neighbours_in_the_pure_crystal": [{"to": "4 P", "distance_Å": 2.37, "stretching_constant_eV_per_Å2": 6.3}], "principal_stiffnesses_against_moving_that_atom_alone_eV_per_Å2": {"Mg": [7.8, 7.8, 7.8], "Al in the pure crystal": [11.3, 11.3, 11.3]}}, "HSE06": {"mean_conductivity_at_300_K_without_free_carriers_W_per_m_K": {"pure": 107, "1e17 per cm³": 107, "1e18 per cm³": 106, "1e19 per cm³": 101, "1e20 per cm³": 76.5, "1e21 per cm³": 37.8}, "defects_per_cm3_that_lower_it_by": {"a tenth": 2.2e+19, "half": 3.7e+20}, "with_1e20_defects_per_cm3": {"fall_at_300_K_percent": 28, "added_thermal_resistivity_at_300_K_m_K_per_kW": 3.7, "conductivity_at_300_K_with_part_of_the_scattering_W_per_m_K": {"the change of mass alone": 106, "the change of the bonds alone": 75.0}, "other_conductivities_W_per_m_K": {"at 200 K": {"pure": 194, "with_defects": 120}, "at 400 K": {"pure": 73.2, "with_defects": 56.9}, "at 600 K": {"pure": 44.3, "with_defects": 37.5}, "with boundaries that limit free paths to 20 nm, at 300 K": {"pure": 14.3, "with_defects": 12.0}, "with boundaries that limit free paths to 100 nm, at 300 K": {"pure": 36.7, "with_defects": 26.8}, "with boundaries that limit free paths to 1000 nm, at 300 K": {"pure": 75.0, "with_defects": 51.1}}, "below_which_half_of_the_heat_is_carried_by_relaxation_times_at_300_K": {"frequency_THz": {"pure": 3.2}, "free_path_nm": {"pure": 220}}, "mean_scattering_rates_of_phonons_at_300_K_per_ns": {"1 THz": {"by_the_defects": 0.048, "by_their_mass_alone": 0.00033, "by_their_bonds_alone": 0.049, "in_the_pure_crystal": 2.7}, "1.5 THz": {"by_the_defects": 0.26, "by_their_mass_alone": 0.0019, "by_their_bonds_alone": 0.27, "in_the_pure_crystal": 5.5}, "2 THz": {"by_the_defects": 1.0, "by_their_mass_alone": 0.0068, "by_their_bonds_alone": 1.1, "in_the_pure_crystal": 6.8}, "3 THz": {"by_the_defects": 20, "by_their_mass_alone": 0.059, "by_their_bonds_alone": 26, "in_the_pure_crystal": 24}, "4 THz": {"by_the_defects": 75, "by_their_mass_alone": 0.34, "by_their_bonds_alone": 81, "in_the_pure_crystal": 42}, "6 THz": {"by_the_defects": 41, "by_their_mass_alone": 0.72, "by_their_bonds_alone": 44, "in_the_pure_crystal": 55}}}, "lowest_resonance": "none up to 7.2 THz, below which over 90% of the pure crystal's heat is carried", "the_guest's_neighbours": [{"to": "4 P", "distance_Å": 2.47, "stretching_constant_eV_per_Å2": 5.2}], "Al's_neighbours_in_the_pure_crystal": [{"to": "4 P", "distance_Å": 2.37, "stretching_constant_eV_per_Å2": 6.5}], "principal_stiffnesses_against_moving_that_atom_alone_eV_per_Å2": {"Mg": [7.8, 7.8, 7.8], "Al in the pure crystal": [11.4, 11.4, 11.4]}}, "PBEsol": {"mean_conductivity_at_300_K_without_free_carriers_W_per_m_K": {"pure": 84.3, "1e17 per cm³": 84.2, "1e18 per cm³": 83.9, "1e19 per cm³": 80.7, "1e20 per cm³": 63.2, "1e21 per cm³": 33.2}, "defects_per_cm3_that_lower_it_by": {"a tenth": 2.7e+19, "half": 4.9e+20}, "with_1e20_defects_per_cm3": {"fall_at_300_K_percent": 25, "added_thermal_resistivity_at_300_K_m_K_per_kW": 4.0, "conductivity_at_300_K_with_part_of_the_scattering_W_per_m_K": {"the change of mass alone": 83.9, "the change of the bonds alone": 62.1}, "other_conductivities_W_per_m_K": {"at 200 K": {"pure": 153, "with_defects": 99.9}, "at 400 K": {"pure": 57.6, "with_defects": 46.4}, "at 600 K": {"pure": 34.6, "with_defects": 30.1}, "with boundaries that limit free paths to 20 nm, at 300 K": {"pure": 12.0, "with_defects": 10.2}, "with boundaries that limit free paths to 100 nm, at 300 K": {"pure": 28.6, "with_defects": 21.8}, "with boundaries that limit free paths to 1000 nm, at 300 K": {"pure": 57.2, "with_defects": 41.3}}, "below_which_half_of_the_heat_is_carried_by_relaxation_times_at_300_K": {"frequency_THz": {"pure": 2.6}, "free_path_nm": {"pure": 310}}, "mean_scattering_rates_of_phonons_at_300_K_per_ns": {"1 THz": {"by_the_defects": 0.067, "by_their_mass_alone": 0.00042, "by_their_bonds_alone": 0.068, "in_the_pure_crystal": 3.0}, "1.5 THz": {"by_the_defects": 0.38, "by_their_mass_alone": 0.0024, "by_their_bonds_alone": 0.39, "in_the_pure_crystal": 6.0}, "2 THz": {"by_the_defects": 1.7, "by_their_mass_alone": 0.0091, "by_their_bonds_alone": 1.9, "in_the_pure_crystal": 7.8}, "3 THz": {"by_the_defects": 62, "by_their_mass_alone": 0.1, "by_their_bonds_alone": 76, "in_the_pure_crystal": 37}, "4 THz": {"by_the_defects": 62, "by_their_mass_alone": 0.53, "by_their_bonds_alone": 63, "in_the_pure_crystal": 71}, "6 THz": {"by_the_defects": 35, "by_their_mass_alone": 0.75, "by_their_bonds_alone": 36, "in_the_pure_crystal": 87}}}, "lowest_resonance": "none up to 6.7 THz, below which over 90% of the pure crystal's heat is carried", "the_guest's_neighbours": [{"to": "4 P", "distance_Å": 2.47, "stretching_constant_eV_per_Å2": 5.1}], "Al's_neighbours_in_the_pure_crystal": [{"to": "4 P", "distance_Å": 2.37, "stretching_constant_eV_per_Å2": 6.3}], "principal_stiffnesses_against_moving_that_atom_alone_eV_per_Å2": {"Mg": [7.5, 7.5, 7.5], "Al in the pure crystal": [10.8, 10.8, 10.8]}}}, "agreement": "At 300 K, 1e20 of these defects per cm³ lower the mean conductivity by 28% in r²SCAN, 28% in HSE06 and 25% in PBEsol. So the methods agree closely on the added resistivity, whose largest value is 1.08 times the smallest. Beside that of the Al that it replaces, the guest's mean stiffness is 31% lower in r²SCAN, 31% lower in HSE06 and 30% lower in PBEsol. In every method the change of the bonds alone scatters more than that of mass. None of them has a resonance in the range that was searched.", "structure": {"host": {"cell_in_Å": {"r²SCAN": {"a": 5.473}, "HSE06": {"a": 5.47}, "PBEsol": {"a": 5.471}}, "sites_in_r²SCAN": [["Al", "4a", 0.0, 0.0, 0.0], ["P", "4c", 0.25, 0.25, 0.25]], "starting_structure": "a measured one from the Crystallography Open Database"}, "the_guest's_place_in_r²SCAN_as_fractions_of_the_cell": [0.0, 0.0, 0.0], "nearby_atoms_in_r²SCAN_in_Å_from_the_guest_with_x_along_a_and_y_in_the_plane_of_a_and_b": [["Mg", 0.0, 0.0, 0.0], ["P", 1.43, 1.43, 1.43], ["P", -1.43, -1.43, 1.43], ["P", -1.43, 1.43, -1.43], ["P", 1.43, -1.43, -1.43], ["Al", 2.74, 2.74, 0.03], ["Al", -2.74, -2.74, 0.02], ["Al", -2.74, 0.02, -2.74], ["Al", -0.03, 2.74, -2.74], ["Al", 2.74, 0.02, 2.74], ["Al", -0.02, -2.74, 2.74], ["Al", 2.74, -2.74, -0.02], ["Al", 0.02, -2.74, -2.74], ["Al", 2.74, -0.03, -2.74], ["Al", -2.74, 2.74, -0.02], ["Al", -2.74, -0.02, 2.74], ["Al", 0.02, 2.74, 2.74]]}, "notes": {"on all the methods": ["These values are for this defect alone, spread at random, with no clusters or precipitates. The higher concentrations may be far more than the crystal can dissolve.", "A charged defect comes with free carriers or with other defects that balance its charge, and their own scattering is left out, as is any heat that carriers conduct. For a shallow dopant, the free carriers can scatter more than the dopant does.", "The charge's pull on the ions is included only within the supercell. In 16 tests in r²SCAN, carrying it on to 11 Å by Coulomb's law typically raised the added resistivity by about 10% (from −4 to +21%), so it's probably a little low here, unless other charges screen that pull. The rates at the lowest frequencies typically rose by half, and at most nearly threefold, while some others fell. In 56 more tests it moved the lowest resonance by over 10% in about a tenth, and at most by a factor of two.", "Spin–orbit coupling is left out.", "In r²SCAN, the added resistivity at 1e20 per cm³ changes by 0.11% without the finest mesh of wavevectors, by relaxation times, and by 7.6% if the second neighbours' own force constants come from the strain alone.", "The pure crystal's own force constants and scattering rates were calculated once beforehand, in 86 core-hours, which the runs below leave out.", "VASP prints its BRMIX warning once in a charged cell's first, rough run, since that starts from neutral atoms' density. That one is harmless."]}, "run_times": ["r²SCAN relaxation in VASP, 2 runs (64 to 216 atoms): 157 to 1,132 s each on 32 vCPUs (Intel Xeon).", "r²SCAN relaxation in VASP (64 atoms): 37 s on 16 vCPUs (Intel Xeon).", "r²SCAN force constants in VASP (64 atoms): 438 s on 16 vCPUs (AMD EPYC).", "the change in the force constants, and the supercell's stability, 4 runs: 1 to 2 s each on 4 vCPUs (AMD EPYC, Intel Xeon).", "r²SCAN force constants in VASP, 2 runs (216 atoms): 693 to 1,033 s each on 32 vCPUs (Intel Xeon).", "the T-matrix, and the Boltzmann equation in phono3py, 3 runs: 283 to 448 s each on 16 vCPUs (AMD EPYC).", "the scattering's phase shifts, for any resonances, 3 runs: 68 to 91 s each on 16 vCPUs (AMD EPYC, Intel Xeon).", "HSE06 relaxation in VASP (64 atoms): 248 s on 16 vCPUs (AMD EPYC).", "HSE06 force constants in VASP (64 atoms): 1,099 s on 16 vCPUs (AMD EPYC).", "PBEsol relaxation in VASP (64 atoms): 34 s on 16 vCPUs (AMD EPYC).", "PBEsol force constants in VASP (64 atoms): 187 s on 16 vCPUs (Intel Xeon)."]}